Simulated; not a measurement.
{"formula": "Hg2CdS3", "space_group": "Cmc2_1", "property": "large polarons", "method": {"name": "r²SCAN+rVV10, by Fröhlich's model and Feynman's solution of it, from the band masses, the Born charges and the vibrations at Γ, with the response to a field in r²SCAN", "program": "dft", "known_error": "In our tests on six simple semiconductors and halides, the electrons' coupling lay within 20% of the value that follows from measurements in five (listed by Devreese, arXiv:cond-mat/0004497) and was half of it in CuCl (whose measured phonon we took from memory), and holes, edges of d or f bands and compounds of Pb, Bi or Po weren't tested."}, "notes": ["Spin–orbit coupling is left out. Where an edge is made of the levels of Hg, other than s levels, it can change that carrier's mass severalfold, and the other values change with the mass.", "Masses are in electron masses, at the polar phonons' energy from each band edge, and α is the Fröhlich coupling. The model leaves out short-range forces, which can trap a carrier whatever its α."], "caution": "Some of these results are doubtful; see the notes after them.", "structure": {"cell": {"a": 12.475, "b": 7.204, "c": 6.789}, "sites": [["Hg", "8b", 0.1667, 0.1674, 0], ["Cd", "4a", 0, 0.3338, 0.4987], ["S", "4a", 0, 0.3359, 0.1254], ["S", "8b", 0.1655, 0.1673, 0.6227]], "relaxed_in": "r²SCAN+rVV10", "starting_structure": "a calculated one from the Alexandria database"}, "values": {"electron_frohlich_coupling": 0.334, "electron_polaron_binding_meV": 9.0, "electron_polaron_mass_m_e": 0.063, "hole_frohlich_coupling": 1.09, "hole_polaron_binding_meV": 30, "hole_polaron_mass_m_e": 1.1, "mean_longitudinal_polar_phonon_meV": 27}, "ground_state": {"method": "r²SCAN+rVV10", "program": "dft", "energy_above_hull_meV_per_atom": 32, "magnetic_order": "none"}, "notes_on_the_results": {"notes": ["ε∞ is 7.96 and ε₀ is 15.4, and 1/ε∞ − 1/ε₀, as a mean over directions, is 0.0604. The longitudinal polar modes that screen most lie between 24 and 34 meV.", "Electrons, at Γ: the conductivity mass is 0.060, and α uses ⟨√m⟩² = 0.057. Summed over the polar modes, α is 0.33, and with a mean phonon of 27 meV the length √(ħ/2mω) is 50.0 Å. The polaron is bound by 9.0 meV, and its mass is 0.063.", "Holes, at Γ: the conductivity mass is 0.88, and α uses ⟨√m⟩² = 0.60, over 2 bands. Summed over the polar modes, α is 1.09, and with a mean phonon of 27 meV the length √(ħ/2mω) is 15.4 Å. The polaron is bound by 29.8 meV, and its mass is 1.1. With the band's anisotropy, the coupling adds to the polaron's mass, to first order, as α = 1.29 would in a round band. By direction and band, the masses run from about 0.054 to 1.4 or more, so one mass stands for them only roughly.", "Each band within 0.12 eV of an edge is calculated out to 0.4 Å⁻¹ from it, and interpolated smoothly between the calculated directions. The conductivity mass is from the carriers' mean squared speed in those bands, by Boltzmann's weights. Their kT is set to two fifths of the phonons' energy, so that a parabolic band's current would be carried at that energy.", "For the coupling and the range of masses, a band is taken as a parabola in each direction, which understates α and the polaron's mass where it flattens further out. Where it doesn't reach the phonons' energy, the parabola is fitted where it comes nearest to that, and is rough. In the coupling, a split-off band counts by its Boltzmann factor at 300 K, or is left out if it's over 0.04 eV away and flat in some direction. A polaron's mass is the conductivity mass times the factor that Feynman's whole solution gives for the ellipsoid that best fits its band.", "With so narrow a calculated gap, ε∞ and a light band's mass can be far off, and the polarons' values with them.", "The remaining notes are on the crystal's structure and ground state.", "In r²SCAN+rVV10, a gap as narrow as this crystal's is often half the real one, or less."]}, "run_times": {"this_property": ["r²SCAN+rVV10 finite-difference Γ-point phonons with their ground state (12 atoms, 120 k-points): 3.4 min on 16 vCPUs (AMD EPYC).", "r²SCAN DFPT permittivity and Born charges with their ground state (12 atoms, 120 k-points, further k-points of its own for the field's response): 2.3 min on 16 vCPUs (AMD EPYC).", "r²SCAN+rVV10 single point with band energies (12 atoms, 96 k-points, bands at 56 k-points): 17 s on 16 vCPUs (AMD EPYC).", "Together these used 95 vCPU-minutes."]}}